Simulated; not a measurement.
{"formula": "NiFe2O4", "space_group": "Imma", "property": "electronic permittivity and Born charges", "method": {"name": "HSE06 perturbation theory, with the ions held, on the structure from r²SCAN+U (U = 2.4 eV on Ni and 2.5 eV on Fe), in its magnetic order", "program": "dft", "known_error": "In our tests of HSE06 on 15 magnetic insulators, beside four in which it gave no value or didn't finish, the electronic permittivity was typically 6% from the measured one, and no crystal's mean error was much over 10%, except in two compounds of Eu, whose values were 20 and 51% too high."}, "notes": ["The indices and the reflectance, at normal incidence, hold well below the gap and above the vibrations, and the polarisability is by Clausius and Mossotti's relation. A single permittivity is a mean over directions, and the single index and the reflectance follow from the mean electronic permittivity. The principal indices are listed lowest first, and the birefringence is their spread.", "Tensors have x along a and y in the plane of a and b, and a Born tensor is that of the atom at its site's listed position, with a row for each direction of the field. An element's sites are numbered in the structure's order.", "The structure's stability wasn't tested in HSE06.", "The remaining notes are on the crystal's structure and ground state.", "In our tests on oxides, the gap in r²SCAN with a U missed measured ones by 0.5 eV on average, and was about as often too wide as too narrow.", "r²SCAN+U can choose the wrong magnetic order, or give one to a crystal that really has none."], "values": {"electronic_permittivity": 5.34, "refractive_index": 2.31, "principal_refractive_indices": [2.272, 2.326, 2.335], "birefringence": 0.064, "reflectance_below_the_gap": 0.157, "electronic_polarisability_Å3_per_formula_unit": 10.3, "electronic_permittivity_tensor": [[5.45, 0, 0], [0, 5.16, 0], [0, 0, 5.41]], "born_charges_e": [{"site": "Ni", "mean": 1.93, "tensor": [[2.08, 0, 0], [0, 1.92, 0.19], [0, 0.26, 1.78]]}, {"site": "Fe1", "mean": 3.84, "tensor": [[4.1, 0, -0.14], [0, 3.38, 0], [-0.1, 0, 4.04]]}, {"site": "Fe2", "mean": 3.33, "tensor": [[3.24, 0, 0], [0, 3.41, 0], [0, 0, 3.34]]}, {"site": "O1", "mean": -2.35, "tensor": [[-2.15, 0, 0], [0, -2.78, 0.51], [0, 0.75, -2.11]]}, {"site": "O2", "mean": -2.2, "tensor": [[-2.56, 0, 0.76], [0, -1.57, 0], [0.49, 0, -2.48]]}]}, "measured": ["Measured on NiFe2O4 (spinel, Fd-3m): electronic permittivity 7 (at 5000 nm, real part at about 5 um, above lattice modes, infrared optical constants).", "Measured on NiFe2O4 (trevorite, Fd-3m): refractive index 2.3 (at 589 nm)."], "structure": {"cell": {"a": 5.931, "b": 5.904, "c": 8.333}, "sites": [["Ni", "4a", 0, 0, 0], ["Fe", "4c", 0.25, 0.25, 0.25], ["Fe", "4e", 0, 0.25, 0.6211], ["O", "8h", 0, 0.0145, 0.2481], ["O", "8i", 0.2411, 0.25, 0.0095]], "relaxed_in": "r²SCAN+U (U = 2.4 eV on Ni and 2.5 eV on Fe)", "starting_structure": "a calculated one from the Materials Project"}, "ground_state": {"method": "r²SCAN+U", "program": "dft", "energy_above_hull_meV_per_atom": 0, "magnetic_order": "ferrimagnetic"}, "run_times": {"this_property": ["HSE06 single point (14 atoms, 3×3×3 k-mesh, spin-polarised): 17 s on 16 vCPUs (Intel Xeon).", "HSE06 DFPT permittivity and Born charges with their ground state (14 atoms, 3×3×3 k-mesh, 6×6×6 k-mesh for the field's response in a reduced basis, 2×2×2 k-mesh for the exact exchange in that response, spin-polarised): 56 min on 16 vCPUs (AMD EPYC).", "Together these used 15 vCPU-hours."]}}